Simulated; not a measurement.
{"formula": "MnCr2AsO8", "space_group": "Cmmm", "property": "optical response and colour of a metal", "method": {"name": "r²SCAN+U (U = 1.7 eV on Mn and 1 eV on Cr)", "program": "dft", "known_error": "In our tests on 21 metals, its reflectance near 633 nm missed the measured one by 4 percentage points in the median, but by 19 to 28 in copper, TiN and AuAl₂, and in an earlier test by 38 in VN."}, "notes": ["The spectrum is that of independent particles, without local fields or spin–orbit coupling. The free electrons' damping isn't calculated, but taken as 0.1 eV. The transitions between bands are smeared by 0.1 eV, and their lifetimes, which would smooth peaks and dips, are left out.", "A reflectance is a flat surface's at normal incidence, and the colour is that of its mirror reflection in daylight. They and ε are means over polarisations. The film is free-standing and has that mean ε, and the sunlight is AM1.5G. The sphere is far smaller than the wavelength, and a value for a range is a mean over photon energy.", "These are the figures of the magnetic order that is given, and can change much with that order. The plasma energy and colour can be far off if the moments are false.", "The remaining notes are on the crystal's structure and ground state.", "r²SCAN+U can choose the wrong magnetic order, or give one to a crystal that really has none."], "caution": "Some of these results are doubtful; see the notes after them.", "values": {"unscreened_plasma_energy_of_free_electrons_eV": null, "polarisation_of_plasmon_and_onset": "none, as they are those of the mean ε", "lowest_plasmon_eV": null, "interband_onset_eV": null, "reflectance_percent": {"450 nm": 24, "550 nm": 21, "633 nm": 18, "650 nm": 17}, "permittivity_at_633_nm": {"ε1": 5.9, "ε2": 0.7}, "interband_ε2": {"0.5 eV": 5.6, "0.75 eV": 4.5, "1 eV": 3.6, "1.25 eV": 1.7, "1.5 eV": 1.0, "2 eV": 0.68, "3 eV": 3.4, "5 eV": 6.3}, "colour_CIELAB": {"L*": 53, "a*": -3, "b*": -6, "C*": 7}, "sunlight_absorbed_by_an_opaque_piece_percent": 80, "daylight_through_a_10_nm_film_percent": 82, "width_of_hyperbolic_range_eV": 0.0, "absorption_of_a_small_sphere_in_water_um2_per_um3": {"400 to 700 nm": 4.4, "700 to 1350 nm": 4.7}, "mean_interband_ε2_from_800_to_2500_nm": 3.0}, "structure": {"cell": {"a": 6.2, "b": 6.302, "c": 5.788}, "sites": [["Mn", "2a", 0, 0, 0], ["Cr", "4l", 0, 0.5, 0.2483], ["As", "2d", 0, 0, 0.5], ["O", "4g", 0.3015, 0, 0], ["O", "4h", 0.2945, 0, 0.5], ["O", "8n", 0, 0.1889, 0.2572]], "relaxed_in": "r²SCAN+U (U = 1.7 eV on Mn and 1 eV on Cr)", "starting_structure": "a calculated one from the Alexandria database"}, "ground_state": {"method": "r²SCAN+U", "program": "dft", "energy_above_hull_meV_per_atom": 13, "magnetic_order": "ferrimagnetic"}, "notes_on_the_results": {"notes": ["In this method it is a semimetal, whose few free carriers depend on how the Fermi level is smeared. Their plasma energy comes out about 1.3 eV (0.8 along a, 1.5 along b and 1.5 along c), which is too rough to count as a value, and the plasmon gets none either.", "Up to 8 eV, the mean ε₂ of the transitions between bands has a local peak of 6.8 at 5.4 eV. It is already over 1 at 0.3 eV, the lowest energy that is looked at, so no onset is given. But it falls under 1 higher up. Counting only energies below 5 eV, it stays there longest from 1.70 eV, and that stretch ends at 2.33 eV.", "Between 0.5 and 5 eV, a small sphere of it in water absorbs with its most prominent peak at 0.57 eV, where its cross-section for each volume is 12 μm² per μm³ and ε is −4.0 + 4.1i for the polarisation that absorbs most. By 5 eV that cross-section has risen further, to 29. The sphere's plasmon needs ε₁ near −3.5 and a small ε₂.", "From 7.06 eV to 7.28 eV, ε₁ is negative for one polarisation and positive for another, and that is the widest of several such stretches. But to count as hyperbolic it has to be larger in size than ε₂ in both, and no such range is 0.05 eV wide. Within that stretch it comes nearest at 7.20 eV, where ε is −0.11 + 4.8i along a, 0.73 + 3.8i along b and 0.68 + 6.0i along c.", "The remaining notes are on the crystal's structure and ground state.", "The crystal comes out as a metal with its U, which suits insulators: a U favours moments, and an order of charges or orbitals that would open a gap can be missed."]}, "run_times": {"this_property": ["r²SCAN+U single point with independent-particle optics (12 atoms, 768 k-points, 384-point k-mesh for the optics, 110 bands, k·p interpolation between the k-points, spin-polarised): 53 s on 16 vCPUs (AMD EPYC)."]}}